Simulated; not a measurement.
{"formula": "Sb2Se3", "space_group": "Pnma", "property": "an insulator's onset of absorption, refractive index and limiting solar efficiency", "method": {"name": "an absorption spectrum, starting from the crystal as relaxed in r²SCAN+rVV10", "program": "dft", "settings": {"gap": "G0W0", "wavelength": 589, "thickness": 500}, "run_in": "r²SCAN+rVV10", "by_quantity": ["optical gap: r²SCAN+rVV10 with independent particles and G₀W₀'s gap, where absorption reaches 1 per μm", "band gap: G₀W₀ from r²SCAN", "birefringence: r²SCAN+rVV10 with independent particles and G₀W₀'s gap, at long wavelengths; in size", "electronic permittivity: r²SCAN+rVV10 with independent particles and G₀W₀'s gap; a mean over directions", "refractive index: r²SCAN+rVV10 with independent particles and G₀W₀'s gap, at long wavelengths; a mean over directions"], "in_general": "Direct transitions are summed as independent particles, usually on r²SCAN's bands, and all are moved by one shift, to the chosen method's least direct gap. Excitons, local fields, phonons and spin–orbit coupling are left out. Abbe numbers are typically a quarter too high, and absorption near the edge is often only half the measured. The DFT code gives the shifted dielectric function and the gap's transitions, from few k-points, since it interpolates by k·p theory. Our own scripts work out the absorption, indices, Kane energy and a film's limiting efficiency under NREL's ASTM G173 spectrum.", "caveats": ["A shift to G₀W₀'s gap, with no excitons to draw the absorption back down, tends to make the index and its dispersion too low, most where the gap is wide."]}, "notes": ["Local fields would lower the index and the absorption most for light polarised perpendicular to its chains. If p, d or f levels of Sb form a band edge, spin–orbit coupling mixes them, which can brighten a weak or forbidden transition, though not one that parity forbids, and can shrink the spread between polarisations.", "A shift to G₀W₀'s gap, with no excitons to draw the absorption back down, tends to make the index and its dispersion too low, most where the gap is wide. Our tests of the index and the Abbe number were with HSE06's gap."], "structure": {"cell": {"a": 12.01, "b": 3.989, "c": 11.599}, "sites": [["Sb", "4c", 0.0302, 0.25, 0.1708], ["Sb", "4c", 0.3551, 0.25, 0.9615], ["Se", "4c", 0.053, 0.25, 0.6287], ["Se", "4c", 0.2105, 0.25, 0.306], ["Se", "4c", 0.372, 0.25, 0.5541]], "relaxed_in": "r²SCAN+rVV10", "starting_structure": "a measured one from the Crystallography Open Database"}, "values": {"photon_energy_at_which_absorption_reaches_1_per_μm_in_eV": 1.55, "height_of_the_onset_of_absorption_above_the_band_gap_in_eV": 0.09, "Kane_energy_of_the_transition_across_the_least_direct_gap_in_eV": 0.12, "spread_of_the_onset_of_absorption_between_polarisations_in_eV": 0.21, "absorption_coefficient_at_589_nm_in_per_μm": 21.24, "limiting_solar_efficiency_of_a_film_500_nm_thick_in_%": 29.4, "refractive_index_at_589_nm": 5.3, "refractive_index_at_589_nm_if_that_lies_below_the_direct_gap": null, "long-wave_refractive_index_by_independent_particles": 3.87, "electronic_permittivity_by_independent_particles": 14.94, "birefringence_at_589_nm": 1.692, "birefringence_at_589_nm_if_that_lies_below_the_direct_gap": null, "long-wave_birefringence_by_independent_particles": 0.672, "Abbe_number": null, "band_gap_by_G₀W₀_to_which_the_spectrum_is_moved_in_eV": 1.46}, "notes_on_the_results": {"notes": ["Optical spectrum by independent particles, in the DFT code with r²SCAN+rVV10, without excitons, local fields, phonons or spin–orbit coupling. Every transition is moved up by 0.35 eV, which makes the least direct gap the same as in G₀W₀ from r²SCAN, 1.49 eV. The band gap in G₀W₀ from r²SCAN is 1.46 eV, and without phonons nothing is absorbed between the two.", "The transition across r²SCAN+rVV10's least direct gap, at a point near k = (0, 0, 0.22), is weak: its Kane energy 2|p|²/m is 0.12 eV, as a mean over polarisations (0.36 along a, 0.00 along b and 0.00 along c). The first one at that point whose mean Kane energy is 1 eV or more lies 0.10 eV higher.", "Averaged over polarisations, absorption reaches 1 per μm (10⁴ cm⁻¹) at 1.55 eV, which is 0.09 eV above the band gap of 1.46 eV, and 10 per μm at 1.88 eV. At 589 nm (2.10 eV) it is 21 per μm.", "Some polarisation reaches 1 per μm at 1.53 eV, and at 1.73 eV all of them do, a spread of 0.21 eV. By axis, it is first reached at 1.62 eV along a, 1.73 eV along b and 1.53 eV along c.", "Up to 8 eV, the mean ε₂ has a peak of 27 at 3.0 eV.", "With the ions held, the mean permittivity is 14.94 in the static limit, for a long-wave index of 3.87 and a birefringence of 0.672. At 589 nm the mean refractive index is 5.30 (4.31 along a, 6.00 along b and 5.45 along c), with a birefringence of 1.692. That photon's energy lies above the direct gap, so the index there is the real part of a complex one, and can change fast with the wavelength. The mean index doesn't rise from 656 nm to 486, where it is 5.03 and 4.95, so it has no Abbe number.", "Sunlight (AM1.5G) offers 30.5 mA/cm² above the band gap of 1.46 eV, of which a film 500 nm thick on a mirror, with no reflection at its front, absorbs 27.5. With only the radiative loss of a perfect absorber with that gap, the film's efficiency would be 29.4%."]}, "run_times": {"this_calculation": ["G₀W₀@r²SCAN quasiparticle energies with their ground state, 2 runs (20 atoms, 1,418 bands, 100 eV screening cutoff): 10 min (2 k-points) and 13 min (4 k-points) on 4 vCPUs (Intel Xeon).", "G₀W₀@r²SCAN quasiparticle energies with their ground state, 3 runs (20 atoms): from 2.6 min (2 k-points, 1,538 bands, 105 eV screening cutoff) to 55 min (12 k-points, 1,418 bands, 100 eV screening cutoff) on 16 vCPUs, summing to 75 min.", "G₀W₀@r²SCAN quasiparticle energies with their ground state (20 atoms, 2 k-points, 5,470 bands, 260 eV screening cutoff): 38 min on 60 vCPUs (Intel Xeon).", "r²SCAN+rVV10 single point with band energies (20 atoms, 20 k-points, bands at 4 k-points): 34 s on 4 vCPUs (AMD EPYC).", "r²SCAN+rVV10 single point with independent-particle optics, 2 runs (20 atoms, 32 k-points): 2.1 min (1 k-point for the optics, 31 empty bands) and 22 min (99 empty bands) on 4 vCPUs.", "Together these used 62 vCPU-hours."]}}